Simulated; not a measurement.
{"formula": "Tl3Ce3PaS8", "space_group": "R-3m", "property": "relaxed structure and formation energy", "method": {"name": "r²SCAN+rVV10", "program": "dft", "known_error": "On compounds of Pa to Cm in our tests, with or without rVV10, it missed over 50 measured formation enthalpies by 0.07 to 0.08 eV per atom and 147 volumes by 2.2% on average. Its competing phases and elements may have used any of our builds. Put on one zero, their energies agreed within 0.13 meV per atom in nine of ten, but about one magnetic run in fifty ended in another state."}, "notes": ["A learned potential took the relaxation's first steps, and DFT finished it. No distortion of lower symmetry was looked for, except any that an order of spins or orbitals brings, so the crystal may be unstable against one.", "The values with spin–orbit coupling rest on a further run, with no atom moved and the spins started along c. All the others leave it out. With Pa to Cm we haven't tested the coupling's effect on the formation energy against measurement, and it can differ much between functionals and between programs.", "The hull is built from a list of measured and predicted phases of these elements, in the same method. Most of those were relaxed by a learned potential and then loosely by DFT, which in a few left the potential's cell as it was.", "In our tests the cohesive energies of Th to Cm missed by up to 1 eV per atom.", "Without spin–orbit coupling, which lowers free atoms of Tl, Pb, Bi and Po, the cohesive energy is too high.", "A label such as S1 counts that element's sites, in the structure's order.", "The formation energy is relative to hcp Tl, fcc Ce, tetragonal Pa and orthorhombic S₈.", "Our list of phases has no other structure of this formula, so none was compared.", "Few compounds of Pa have been made, so a missing competing phase is likelier than usual.", "r²SCAN leaves the 4f electron of trivalent Ce at the Fermi level, which can make an insulator a metal. A partly filled 4f shell has several states in r²SCAN, and a calculation can end in one that is up to 0.1 eV per atom above the lowest.", "A partly filled 5f shell has several states in r²SCAN, and a calculation can end in one that is up to 0.1 eV per atom above the lowest, with another gap and another ranking of the magnetic orders.", "The moments on protactinium are the spins alone, without the orbital moment, which opposes the spin and is usually as large or larger. The real moments on protactinium, and their order, may be quite different, or they may vanish.", "Protactinium has no stable isotope, so this crystal is radioactive.", "Its gap is called direct or indirect in the zone of the magnetic cell, which is twice as large as the crystal's primitive cell and folds its bands. r²SCAN puts the filled 5f levels of protactinium too high and the empty ones too low, so the real gap may be much wider than r²SCAN's.", "With spin–orbit coupling a gap in r²SCAN+rVV10 is usually too narrow, so it needn't be nearer the real one than the gap without.", "r²SCAN+rVV10 can choose the wrong magnetic order, or give one to a crystal that really has none.", "The moment on Ce is the spin alone, without the orbital moment, which opposes the spin and is usually larger."], "caution": "Some of these results are doubtful; see the notes after them.", "values": {"formation_energy_eV_per_atom": -1.7, "energy_above_hull_meV_per_atom": 49, "cohesive_energy_eV_per_atom": 5.14, "band_gap_eV": 0.56, "gap_is_direct": false, "least_direct_gap_eV": 0.6, "density_g_per_cm3": 5.66, "volume_Å3_per_atom": 29.74, "magnetic_order": "antiferromagnetic", "kind_of_order_is_decided_in_this_method": false, "net_moment_μB_per_formula_unit": 0.0, "formation_energy_with_spin_orbit_eV_per_atom": -1.666, "band_gap_with_spin_orbit_eV": 0.39, "dimensions_of_bonding": 3, "is_polar": false, "nearest_neighbours_Å": {"Pa–S": 2.74, "Ce–S": 2.85, "Tl–S": 3.24}, "neighbours": {"Tl": "6 S (4 at 3.24 and 2 at 3.25 Å) [TlS₆ octahedron, angles 76 to 104°]", "Ce": "6 S (2 at 2.85 and 4 at 2.87 Å) [CeS₆ octahedron, angles 82 to 98°]", "Pa": "6 S at 2.74 Å [PaS₆ octahedron, angles 86 to 94°]", "S1": "3 Ce at 2.85 Å and 3 Tl at 3.25 Å", "S2": "1 Pa at 2.74 Å, 2 Ce at 2.87 Å and 2 Tl at 3.24 Å"}, "lowest_mixture_of_other_formulas": [{"formula": "TlCeS2", "space_group": "R-3m", "share_of_atoms": 0.444, "formation_energy_eV_per_atom": -1.677, "structure_is_by_analogy": true}, {"formula": "Ce2PaS5", "space_group": "Pnma", "share_of_atoms": 0.356, "formation_energy_eV_per_atom": -2.277, "structure_is_by_analogy": true}, {"formula": "Tl4PaS4", "space_group": "C2/m", "share_of_atoms": 0.2, "formation_energy_eV_per_atom": -0.97, "structure_is_by_analogy": true}], "energy_above_that_mixture_meV_per_atom": 49}, "structure": {"cell": {"a": 8.352, "c": 22.153}, "sites": [["Tl", "9d", 0.5, 0, 0.5], ["Ce", "9e", 0.5, 0, 0], ["Pa", "3a", 0, 0, 0], ["S", "6c", 0, 0, 0.2651], ["S", "18h", 0.1598, 0.8402, 0.0666]], "relaxed_in": "r²SCAN+rVV10", "before_relaxation": {"source": "a calculated one from the Alexandria database", "space_group": "R-3m", "cell": {"a": 8.307, "c": 22.612}, "sites": [["Tl", "9d", 0.5, 0, 0.5], ["Ce", "9e", 0.5, 0, 0], ["Pa", "3a", 0, 0, 0], ["S", "6c", 0, 0, 0.2667], ["S", "18h", 0.159, 0.841, 0.0647]]}}, "notes_on_the_results": {"notes": ["Its opposed spins lie so far apart that its lead over parallel ones probably comes from another filling of the orbitals, and not from their coupling, so the kind of order isn't decided.", "Through its 6 S, Tl shares edges with 4 Tl, 4 Ce and 2 Pa, and corners with 6 Ce. Through its 6 S, Ce shares edges with 4 Tl, 4 Ce and 2 Pa, and corners with 6 Tl. Through its 6 S, Pa shares edges with 6 Tl and 6 Ce.", "Spin–orbit coupling changes the gap by at most a third, and on average narrows the direct gaps by under a third of the least one, so the bands are taken not to be inverted by it. Its band edges weren't searched for again with spin–orbit coupling, so its gap with that may be too wide."]}, "run_times": {"relaxation_and_ground_state": ["The learned potential PET-MAD, first guess at the structure, which DFT may not use (15 atoms): 11 s on 4 vCPUs (AMD EPYC).", "r²SCAN+rVV10 single point, 3 runs (15 atoms, spin-polarised): from 3.3 min to 4.2 min (both of those: 50 k-points, light settings) on 4 vCPUs (Intel Xeon), summing to 11 min.", "r²SCAN+rVV10 single point, 7 runs (spin-polarised): from 48 s (15 atoms, 50 k-points, light settings) to 14 min (30 atoms, 49 k-points) on 16 vCPUs, summing to 41 min.", "r²SCAN+rVV10 relaxation, with its SCF unconverged, 3 runs (spin-polarised): from 2.3 min (15 atoms, 50 k-points, 1 step) to 4.4 min (30 atoms, 49 k-points) on 16 vCPUs, summing to 11 min.", "r²SCAN+rVV10 relaxation, 3 runs (15 atoms, spin-polarised): from 7.6 min (98 k-points, 4 steps) to 17 min (50 k-points, 9 steps) on 16 vCPUs (Intel Xeon), summing to 36 min.", "r²SCAN+rVV10 relaxation, 2 runs (spin-polarised, 4 steps): 8.7 min (30 atoms, 49 k-points) and 12 min (15 atoms, 108 k-points) on 32 vCPUs (Intel Xeon).", "r²SCAN+rVV10 single point (15 atoms, 50 k-points, light settings): 16 s on 4 vCPUs (Intel Xeon).", "r²SCAN+rVV10 single point with band energies, 3 runs (30 atoms, spin-polarised): from 7.4 min (16 k-points, bands at 8 k-points) to 12 min (49 k-points, bands at 40 k-points) on 16 vCPUs (Intel Xeon), summing to 31 min.", "r²SCAN+rVV10+SOC single point with band energies (30 atoms, 16 k-points, bands at 8 k-points): 19 min on 16 vCPUs (Intel Xeon).", "Together these used 49 vCPU-hours."]}}